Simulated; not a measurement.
{"material": "amorphous SiO₂/largely crystalline HfO₂ with an oxide layer of Pa, at 3.6×10¹⁴ cations/cm²", "family": "thinner and thicker dipole layers between amorphous silica and largely crystalline hafnia", "design": {"dopant": "Pa", "codopant": null, "share": 50, "cations": 4}, "added_cations_1e14_per_cm2": {"Pa": 3.63}, "method": "Learned potentials made this structure. NEP89 quenched the two films, and PET-MAD relaxed them, and then, with every mass set to 25 u, melted the middle of the stack at 5000 K, held it at 3200 K for 4.5 ps, cooled it to 1400 K in 9 ps and then to 100 K, and relaxed it. r²SCAN at 500 eV (PAW, Γ point, dipole correction) then relaxed it for up to 12 steps, towards 0.12 eV/Å. Atoms tagged 0 stayed where the potentials put them, and those tagged 2 moved as one body. The undoped stacks' and crystalline oxides' values were calculated beforehand in the DFT code, with the same PAW files. A threshold shift is the vacuum step of a blank, which is the same stack with a layer of HfO₂, less this stack's. The blank's layer has as many cations as this one. What HSE06 adds to the blank is taken from a blank with eight. No cell was tested for whether bonds still join the silica to the hafnia.", "check_against_measurements": "At this dose the method failed its check. With La, Al and Y, mean shifts from the blank were 0.165 V off, where predicting no shift gives 0.166, though the three came out in the measured order. From the stack with no layer, which wasn't the check's zero, they were 0.05 V off. The measured values were interpolated or scaled from other doses, and the other elements and quantities are unchecked at this one. No measured shift was compared for Pa.", "limits": "There is no silicon channel, gate metal or fixed charge, and the layer was put at the interface by hand. The potentials have no explicit long-range electrostatics. PET-MAD's energies favour large dipoles more than r²SCAN's do, so it probably exaggerates differences between layers. The slab's free faces can set its gap. The melt's height is fixed by an assumed volume for each oxide, which the added thickness mostly repeats.", "note": "This is one small glass. Its step scatters from glass to glass by 0.6 to 1.2 V, depending on the layer, so only the mean of many is a prediction. A state's shares are as the DFT code divides it among the atoms, and another division would give other shares.", "zero_of_the_shifts": "The blank only adds HfO₂ to HfO₂, which should shift nothing, yet its vacuum step lies 0.21 ± 0.05 V from that of the stack with no layer, for an unknown cause. So the zero of these shifts is unsure by about that much, and those from the blank were mostly more negative than the measured ones.", "threshold_shift_of_all_cells_V": {"mean": -0.233, "standard_error": 0.067, "cells": 126, "mean_from_the_stack_with_no_layer": -0.027}, "r2SCAN": {"vacuum_step_hafnia_less_silica_eV": -2.049, "slab_gap_eV": 3.142, "highest_filled_state_shares": {"O": 0.95, "Si": 0.01, "Hf": 0.03, "Pa": 0.01}, "lowest_empty_state_shares": {"O": 0.13, "Si": 0.0, "Hf": 0.02, "Pa": 0.86}, "threshold_shift_V": 0.389, "largest_force_left_eV_per_angstrom": 0.117, "dopants": {"Pa": {"effective_coordination_number": 6.01, "oxygen_bond_angstrom": 2.211, "share_of_its_oxygens_on_Si": 0.19, "share_of_its_oxygens_on_Hf": 0.81}}, "Si_O_Si_bridges": 42, "oxygens_on_one_Si": 12, "O_O_bonds": 0}, "structure_from_the_learned_potentials": {"cell_angstrom": [10.5, 10.5, 28.0], "elements": "O Si O O O O Si O O O Si O O O Si O O Si O Si O Si O O O Si O Si Si O Si Si O O O O Si O O O O O Si O O O O O Si Si Si Si O O O O O O O O Si O O Si Si Si O O Si O Si O O Hf O Hf Hf Hf Hf O Hf O Hf Hf O O Hf O Hf O Hf O Hf O O Hf O O O Hf O Hf O O O O O O O O O O Hf O O O O O O O O O O O Hf Hf Hf O Hf O O Hf O O O O Hf O Hf O Hf O O O O O O O Pa O O Pa O Pa O O O Pa", "tags": "01010000100110100100010101110100001000111101111011010101101111101001001111221122122112121211222211111221222112212122211112221221111212111222212111111111111111", "positions_angstrom": [[2.121, 7.28, 5.13], [6.602, 9.063, 9.763], [10.264, 1.556, 7.865], [4.212, 1.288, 11.994], [2.691, 8.242, 7.62], [8.355, 8.876, 6.685], [4.831, 10.38, 6.014], [0.05, 10.174, 5.904], [6.007, 1.858, 10.417], [6.27, 8.581, 8.253], [0.687, 0.964, 6.642], [2.208, 7.046, 12.264], [1.27, 2.535, 9.954], [10.127, 7.461, 5.501], [1.912, 0.09, 16.316], [0.096, 8.623, 7.917], [5.405, 4.219, 6.28], [4.763, 5.282, 10.008], [1.073, 3.748, 7.47], [0.381, 2.865, 8.624], [3.674, 9.359, 5.435], [9.071, 3.848, 10.664], [3.021, 3.514, 5.607], [7.387, 7.781, 10.384], [0.8, 4.905, 5.146], [5.019, 2.62, 11.457], [0.462, 6.358, 15.138], [2.81, 8.332, 13.062], [0.868, 6.426, 5.714], [4.322, 3.782, 10.519], [1.425, 3.586, 5.895], [3.498, 0.993, 8.236], [4.831, 1.484, 5.54], [4.603, 10.494, 7.606], [7.582, 10.377, 9.796], [6.742, 6.724, 6.523], [9.913, 8.779, 6.455], [4.023, 2.496, 7.839], [3.287, 0.555, 9.753], [2.049, 2.821, 12.551], [7.501, 0.586, 12.312], [8.303, 5.241, 10.953], [6.857, 8.356, 6.767], [3.569, 6.346, 10.067], [1.628, 4.926, 10.89], [9.74, 3.903, 9.188], [5.829, 5.761, 11.099], [1.055, 6.288, 7.333], [2.146, 6.426, 10.799], [7.262, 6.452, 11.309], [1.317, 7.613, 8.223], [7.874, 0.026, 13.787], [0.813, 2.128, 5.492], [4.271, 8.018, 13.693], [2.126, 0.716, 7.384], [2.979, 9.52, 11.945], [3.605, 4.234, 14.599], [6.137, 9.443, 5.771], [8.39, 2.388, 10.64], [1.26, 7.338, 9.8], [3.982, 10.437, 11.087], [10.18, 3.632, 11.841], [0.718, 3.461, 15.247], [5.452, 5.758, 6.893], [7.406, 1.143, 10.801], [3.242, 7.932, 6.102], [4.287, 6.706, 6.287], [5.27, 9.512, 10.628], [4.372, 2.923, 6.296], [5.309, 5.519, 8.5], [1.224, 3.444, 11.338], [7.318, 7.006, 12.815], [4.25, 9.912, 19.176], [9.306, 2.849, 15.447], [2.537, 3.418, 20.849], [4.288, 4.832, 21.335], [4.195, 5.875, 17.766], [9.53, 3.052, 18.803], [4.287, 10.079, 21.348], [6.042, 5.944, 21.054], [5.986, 8.516, 18.719], [9.536, 3.414, 20.853], [0.787, 4.829, 21.335], [2.677, 8.7, 18.652], [5.716, 3.267, 12.76], [2.537, 0.692, 21.052], [9.46, 8.615, 18.646], [4.286, 8.705, 22.82], [2.388, 2.623, 14.466], [7.783, 3.456, 22.807], [4.504, 0.852, 17.156], [0.668, 2.034, 19.171], [9.538, 2.163, 22.437], [2.537, 8.666, 20.865], [4.284, 3.46, 22.805], [0.788, 10.077, 21.348], [7.79, 9.863, 19.219], [5.81, 5.799, 14.936], [0.801, 4.598, 19.055], [6.153, 7.659, 14.233], [2.413, 6.974, 17.48], [7.789, 4.83, 21.338], [0.787, 6.264, 22.865], [10.0, 7.01, 17.535], [4.288, 1.021, 22.865], [6.034, 3.419, 20.851], [6.035, 8.667, 20.865], [0.818, 9.367, 19.224], [5.755, 4.537, 17.179], [0.788, 1.019, 22.866], [0.79, 3.458, 22.805], [6.015, 9.951, 17.27], [2.538, 7.41, 22.444], [4.386, 4.631, 19.288], [7.793, 6.263, 22.868], [9.537, 0.686, 21.057], [6.04, 0.692, 21.054], [7.73, 7.354, 18.714], [4.338, 2.1, 18.759], [2.763, 4.264, 17.265], [3.247, 9.677, 16.745], [9.539, 5.942, 21.05], [9.536, 8.663, 20.863], [4.287, 6.265, 22.864], [6.094, 3.227, 18.752], [7.786, 10.077, 21.35], [6.038, 2.167, 22.435], [5.737, 7.149, 17.143], [2.391, 2.894, 18.795], [8.837, 9.474, 16.938], [1.611, 8.646, 14.119], [2.538, 2.168, 22.434], [4.206, 1.836, 15.377], [2.536, 5.944, 21.049], [7.763, 4.077, 15.247], [9.244, 9.619, 13.746], [7.745, 0.583, 17.502], [7.788, 1.018, 22.87], [9.539, 7.41, 22.444], [0.788, 8.705, 22.82], [6.039, 7.413, 22.446], [4.257, 7.385, 19.125], [7.783, 8.704, 22.821], [7.725, 4.594, 19.066], [6.289, 2.0, 17.004], [8.067, 7.229, 15.488], [2.34, 1.352, 17.323], [8.196, 1.297, 14.761], [10.227, 8.358, 15.104], [9.463, 4.306, 17.086], [1.665, 0.778, 14.899], [7.661, 5.92, 17.007], [6.707, 9.591, 14.368], [0.907, 5.424, 16.94], [7.775, 1.992, 19.062], [0.784, 9.5, 16.654], [9.397, 1.781, 17.1], [5.564, 3.718, 14.878]]}, "structure_after_r2SCAN": {"cell_angstrom": [10.5, 10.5, 28.0], "elements": "O Si O O O O Si O O O Si O O O Si O O Si O Si O Si O O O Si O Si Si O Si Si O O O O Si O O O O O Si O O O O O Si Si Si Si O O O O O O O O Si O O Si Si Si O O Si O Si O O Hf O Hf Hf Hf Hf O Hf O Hf Hf O O Hf O Hf O Hf O Hf O O Hf O O O Hf O Hf O O O O O O O O O O Hf O O O O O O O O O O O Hf Hf Hf O Hf O O Hf O O O O Hf O Hf O Hf O O O O O O O Pa O O Pa O Pa O O O Pa", "tags": "01010000100110100100010101110100001000111101111011010101101111101001001111221122122112121211222211111221222112212122211112221221111212111222212111111111111111", "positions_angstrom": [[2.121, 7.28, 5.13], [6.693, 9.086, 9.72], [10.264, 1.556, 7.865], [4.355, 1.31, 11.972], [2.691, 8.242, 7.62], [8.355, 8.876, 6.685], [4.831, 10.38, 6.014], [0.05, 10.174, 5.904], [6.063, 1.843, 10.272], [6.27, 8.581, 8.253], [0.687, 0.964, 6.642], [2.339, 7.066, 12.267], [1.293, 2.544, 9.934], [10.127, 7.461, 5.501], [2.113, 0.147, 16.163], [0.096, 8.623, 7.917], [5.405, 4.219, 6.28], [4.804, 5.299, 10.008], [1.073, 3.748, 7.47], [0.381, 2.865, 8.624], [3.674, 9.359, 5.435], [9.109, 3.883, 10.68], [3.021, 3.514, 5.607], [7.504, 7.81, 10.325], [0.8, 4.905, 5.146], [5.156, 2.616, 11.374], [0.583, 6.492, 14.933], [2.933, 8.367, 13.034], [0.868, 6.426, 5.714], [4.397, 3.798, 10.532], [1.425, 3.586, 5.895], [3.498, 0.993, 8.236], [4.831, 1.484, 5.54], [4.603, 10.494, 7.606], [7.681, 10.392, 9.668], [6.742, 6.724, 6.523], [9.913, 8.779, 6.455], [4.023, 2.496, 7.839], [3.334, 0.57, 9.763], [2.12, 2.766, 12.456], [7.562, 0.547, 12.161], [8.381, 5.291, 11.012], [6.857, 8.356, 6.767], [3.592, 6.334, 10.069], [1.628, 4.952, 10.949], [9.783, 3.944, 9.21], [5.898, 5.814, 11.053], [1.055, 6.288, 7.333], [2.182, 6.438, 10.806], [7.319, 6.514, 11.279], [1.317, 7.613, 8.223], [8.003, 0.102, 13.64], [0.813, 2.128, 5.492], [4.356, 8.063, 13.747], [2.126, 0.716, 7.384], [3.118, 9.538, 11.924], [3.814, 4.252, 14.325], [6.137, 9.443, 5.771], [8.415, 2.435, 10.61], [1.282, 7.337, 9.808], [4.099, 10.464, 11.058], [10.212, 3.601, 11.866], [0.93, 3.618, 15.089], [5.452, 5.758, 6.893], [7.475, 1.152, 10.668], [3.242, 7.932, 6.102], [4.287, 6.706, 6.287], [5.391, 9.546, 10.615], [4.372, 2.923, 6.296], [5.309, 5.519, 8.5], [1.25, 3.442, 11.31], [7.312, 7.132, 12.763], [4.403, 10.038, 18.92], [9.497, 2.983, 15.184], [2.716, 3.545, 20.621], [4.466, 4.96, 21.107], [4.395, 6.004, 17.519], [9.735, 3.202, 18.573], [4.466, 10.207, 21.12], [6.221, 6.072, 20.826], [6.169, 8.632, 18.489], [9.715, 3.542, 20.625], [0.966, 4.957, 21.107], [2.823, 8.824, 18.375], [5.966, 3.234, 12.634], [2.716, 0.82, 20.824], [9.657, 8.732, 18.445], [4.465, 8.833, 22.592], [2.565, 2.675, 14.337], [7.962, 3.584, 22.58], [4.702, 0.941, 16.998], [0.842, 2.15, 18.934], [9.717, 2.291, 22.209], [2.715, 8.794, 20.637], [4.463, 3.588, 22.578], [0.967, 10.205, 21.12], [8.004, 9.99, 18.992], [5.944, 5.817, 14.792], [0.989, 4.689, 18.811], [6.26, 7.77, 14.266], [2.599, 7.05, 17.235], [7.968, 4.957, 21.11], [0.966, 6.392, 22.638], [10.182, 7.14, 17.288], [4.467, 1.148, 22.637], [6.213, 3.547, 20.623], [6.214, 8.795, 20.637], [0.991, 9.485, 19.058], [5.987, 4.669, 16.997], [0.967, 1.147, 22.639], [0.969, 3.586, 22.578], [6.238, 10.078, 17.084], [2.717, 7.538, 22.216], [4.565, 4.777, 19.057], [7.972, 6.391, 22.64], [9.716, 0.814, 20.829], [6.218, 0.82, 20.826], [7.909, 7.488, 18.478], [4.528, 2.244, 18.567], [2.96, 4.369, 17.026], [3.509, 9.778, 16.462], [9.718, 6.07, 20.822], [9.714, 8.791, 20.635], [4.466, 6.393, 22.636], [6.275, 3.343, 18.545], [7.965, 10.205, 21.122], [6.217, 2.295, 22.207], [5.938, 7.302, 16.86], [2.572, 3.02, 18.59], [9.109, 9.653, 16.715], [1.711, 8.766, 14.039], [2.717, 2.296, 22.206], [4.352, 1.914, 15.223], [2.715, 6.072, 20.822], [7.96, 4.208, 15.085], [9.38, 9.704, 13.64], [7.947, 0.729, 17.3], [7.967, 1.146, 22.642], [9.718, 7.538, 22.216], [0.967, 8.833, 22.592], [6.218, 7.54, 22.218], [4.436, 7.522, 18.853], [7.962, 8.832, 22.594], [7.933, 4.727, 18.835], [6.463, 2.122, 16.794], [8.249, 7.339, 15.327], [2.549, 1.38, 17.197], [8.358, 1.447, 14.513], [10.353, 8.492, 15.021], [9.678, 4.464, 16.859], [1.691, 0.878, 14.814], [7.878, 5.997, 16.827], [6.846, 9.71, 14.306], [1.118, 5.517, 16.66], [7.97, 2.126, 18.85], [1.109, 9.463, 16.61], [9.56, 1.951, 16.85], [5.758, 3.765, 14.705]]}, "run_times": ["melt and quench of 2 cells with the learned potential PET-MAD, 64 runs (158 atoms): 2,570 to 5,644 s each on 4 vCPUs (AMD EPYC, Intel Xeon).", "r²SCAN relaxation, 128 runs (158 atoms): 248 to 4,506 s each on 16 vCPUs (AMD EPYC, Intel Xeon).", "HSE06 single point, 4 runs (158 atoms): 393 to 903 s each on 16 vCPUs (AMD EPYC, Intel Xeon)."]}